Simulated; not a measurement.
{"formula": "ZrTiTe", "space_group": "Pnma", "property": "optical response and colour of a metal", "method": {"name": "r²SCAN", "program": "dft", "known_error": "In our tests on 21 metals, its reflectance near 633 nm missed the measured one by 4 percentage points in the median, but by 19 to 28 in copper, TiN and AuAl₂, and in an earlier test by 38 in VN."}, "notes": ["The spectrum is that of independent particles, without local fields or spin–orbit coupling. The free electrons' damping isn't calculated, but taken as 0.1 eV. The transitions between bands are smeared by 0.1 eV, and their lifetimes, which would smooth peaks and dips, are left out.", "A reflectance is a flat surface's at normal incidence, and the colour is that of its mirror reflection in daylight. They and ε are means over polarisations. The film is free-standing and has that mean ε, and the sunlight is AM1.5G. The sphere is far smaller than the wavelength, and a value for a range is a mean over photon energy.", "The lowest plasmon is taken as the first energy at which ε₁ rises through zero with an ε₂ under 2, or under 5 if that zero is sharp. The strongest peak of energy loss can lie far higher. Over 8 eV ε₁ often grazes zero, so the plasmon can be many eV wide, and another zero could have counted. Its energy hasn't been tested against measurement."], "structure": {"cell": {"a": 7.211, "b": 3.835, "c": 8.796}, "sites": [["Zr", "4c", 0.0515, 0.25, 0.169], ["Ti", "4c", 0.132, 0.25, 0.5629], ["Te", "4c", 0.2525, 0.25, 0.8637]], "relaxed_in": "r²SCAN", "starting_structure": "a guess, made by putting other elements into another crystal's structure, and relaxing or resizing it with learned potentials"}, "values": {"unscreened_plasma_energy_of_free_electrons_eV": 2.26, "least_unscreened_plasma_energy_over_polarisations_eV": 2.05, "polarisation_of_plasmon_and_onset": "along c", "lowest_plasmon_eV": 18.44, "interband_onset_eV": null, "reflectance_percent": {"450 nm": 53, "550 nm": 54, "633 nm": 54, "650 nm": 54}, "permittivity_at_633_nm": {"ε1": 1.1, "ε2": 21}, "interband_ε2": {"0.5 eV": 79, "0.75 eV": 54, "1 eV": 39, "1.25 eV": 32, "1.5 eV": 26, "2 eV": 21, "3 eV": 13, "5 eV": 7.5}, "colour_CIELAB": {"L*": 78, "a*": 0, "b*": 1, "C*": 1}, "sunlight_absorbed_by_an_opaque_piece_percent": 42, "daylight_through_a_10_nm_film_percent": 22, "width_of_hyperbolic_range_eV": 0.0, "absorption_of_a_small_sphere_in_water_um2_per_um3": {"400 to 700 nm": 15, "700 to 1350 nm": 5.0}, "mean_interband_ε2_from_800_to_2500_nm": 43}, "ground_state": {"method": "r²SCAN", "program": "dft", "energy_above_hull_meV_per_atom": 0, "magnetic_order": "none"}, "notes_on_the_results": {"notes": ["The free electrons' plasma energy is 2.26 eV (2.0 along a, 2.3 along b and 2.4 along c). The plasmon is given for light polarised along c, where the crystal conducts best. That polarisation's ε₁ first rises through zero at 0.34 eV, but with an ε₂ of 92 that is too damped to count as a plasmon. The lowest zero that is sharp, or has little loss, is the plasmon at 18.44 eV.", "Up to 8 eV, the mean ε₂ of the transitions between bands has a local peak of 9.9 at 5.5 eV. For light polarised along c, the ε₂ of the transitions between bands is already over 1 at 0.3 eV, the lowest energy that is looked at, so no onset is given. A clear window, in which it stays under 1 just above the plasmon, is looked for only where the plasmon lies under 5 eV.", "At 633 nm, by axis, ε is 3.4 + 20i along a, 0.15 + 21i along b and −0.18 + 22i along c. Depending on the polarisation, it reflects 51% along a, 54% along b and 56% along c, a contrast of 5 points.", "Between 0.5 and 5 eV, a small sphere of it in water absorbs with its most prominent peak at 3.84 eV, where its cross-section for each volume is 50 μm² per μm³ and ε is −0.53 + 6.0i for the polarisation that absorbs most. The sphere's plasmon needs ε₁ near −3.5 and a small ε₂.", "From 0.45 eV to 1.48 eV, ε₁ is negative for one polarisation and positive for another, and that is the widest of several such stretches. But to count as hyperbolic it has to be larger in size than ε₂ in both, and no such range is 0.05 eV wide. Within that stretch it comes nearest at 0.60 eV, where ε is −13 + 78i along a, 9.6 + 62i along b and 8.7 + 62i along c."]}, "run_times": {"this_property": ["r²SCAN single point with independent-particle optics (12 atoms, 240 k-points, 120-point k-mesh for the optics, 192 bands, k·p interpolation between the k-points): 2.0 min on 4 vCPUs (AMD EPYC)."]}}